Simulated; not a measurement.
{"series": "Knocking Al, kicked with any ligands of its own, off AlN(0001), with NH₂ on three in four of the top Al atoms and NH₃ on the rest, along the normal, after a modification (NH₂ replaced by F)", "what_changes": "the coverage, and with it the site", "about": "These values are gathered from the members' own records, and the series may have further members that aren't given here. A pair of members is compared in the methods that have both. The methods disagree on it if two put it in opposite orders, each by more than any stated margin, and it's otherwise too close to tell if one is within that margin. Signs are counted likewise. A percentage is null where the mean size is within the margin. Agreement between methods doesn't show that they're right.", "quantities": [{"quantity": "the least kick that takes it off, in eV", "methods_and_checks": ["Molecular dynamics in r²SCAN in VASP, on few k-points, with each threshold found to within 3%. Where surfaces are compared, each has one site, chosen for its few bonds to the host, and beside a foreign atom if any is. It needn't be the easiest site. A group's atoms all get the same velocity, and the threshold for a recoil of just one of them could be quite different. A sample was searched again in other functionals. Three thresholds in r²SCAN were checked against electron-beam damage. A threshold's largest part is the energy to free an atom, which was checked by 24 elements' cohesive energies, without zero-point or spin–orbit terms. In r²SCAN those are a mean of 0.36 eV (6%) off, and the differences between elements 0.51 eV (25%), of which 94% have the right sign. The three thresholds meet the marks that were set beforehand, and those differences miss theirs, of 20%. Neither check has a surface of this sort, so it's unchecked."], "members": [{"member": "none: Al(NH₂) from atom 87, with 3 bonds to N", "note": "Al(NH₂)₂ leaves. Its own record lists doubts.", "r²SCAN": 13.6}, {"member": "1 in the cell, or 1.0 per nm²: AlF from atom 102, with 3 bonds to N", "note": "AlF(NH₂)₂ leaves. Its own record lists doubts.", "r²SCAN": 15.3}]}, {"quantity": "the frozen removal energy, in eV", "methods_and_checks": ["In VASP, on few k-points. The energy to take the kicked atoms far away with every atom frozen, theirs and the slab's, as single points on the r²SCAN structure. The slab and the free atoms are each neutral, and each the lowest that a few starting spins led to. The other methods start from r²SCAN's electronic states, and only rVV10 has long-range dispersion. Nothing relaxes, so it's more than a desorption energy. It can't be measured."], "members": [{"member": "none: Al(NH₂) from atom 87, with 3 bonds to N", "note": "Its own record lists doubts.", "r²SCAN": 9.73, "r²SCAN+rVV10": 10.09, "PBEsol": 9.66, "RPBE": 7.97, "HSE06": 9.56}, {"member": "1 in the cell, or 1.0 per nm²: AlF from atom 102, with 3 bonds to N", "note": "Its own record lists doubts.", "r²SCAN": 9.94, "r²SCAN+rVV10": 10.22, "PBEsol": 9.73, "RPBE": 8.3, "HSE06": 9.79}], "agreement": {"margin": 0.1, "all methods": {"on_each_member's_sign": {"agree": 2, "disagree": 0}, "on_each_pair's_order": {"agree": 0, "disagree": 0, "too_close_to_tell": 1}}, "r²SCAN+rVV10 against r²SCAN": {"on_each_member's_sign": {"agree": 2, "disagree": 0}, "on_each_pair's_order": {"agree": 1, "disagree": 0}, "mean_difference": 0.32, "mean_absolute_difference_as_percent_of_the_mean_size": 3.3, "mean_absolute_difference_in_changes_between_members_as_percent_of_their_mean_size": 38.1}, "PBEsol against r²SCAN": {"on_each_member's_sign": {"agree": 2, "disagree": 0}, "on_each_pair's_order": {"agree": 0, "disagree": 0, "too_close_to_tell": 1}, "mean_difference": -0.14, "mean_absolute_difference_as_percent_of_the_mean_size": 1.4, "mean_absolute_difference_in_changes_between_members_as_percent_of_their_mean_size": 66.7}, "RPBE against r²SCAN": {"on_each_member's_sign": {"agree": 2, "disagree": 0}, "on_each_pair's_order": {"agree": 1, "disagree": 0}, "mean_difference": -1.7, "mean_absolute_difference_as_percent_of_the_mean_size": 17.3, "mean_absolute_difference_in_changes_between_members_as_percent_of_their_mean_size": 57.1}, "HSE06 against r²SCAN": {"on_each_member's_sign": {"agree": 2, "disagree": 0}, "on_each_pair's_order": {"agree": 1, "disagree": 0}, "mean_difference": -0.16, "mean_absolute_difference_as_percent_of_the_mean_size": 1.6, "mean_absolute_difference_in_changes_between_members_as_percent_of_their_mean_size": 9.5}}}]}